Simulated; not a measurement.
{"formula": "Rb2InTiI6", "space_group": "P-1", "property": "band gap", "method": {"name": "HSE06, without phonons or spin–orbit coupling, but for the values that name the coupling", "program": "dft", "known_error": "In our tests on 44 magnetic insulators of 3d metals, HSE06 missed the measured gap, mostly an edge of absorption, by 0.7 eV on average, and was usually too wide."}, "notes": ["Whether the gap is direct is judged in the zone of the magnetic cell, which is twice as large as the crystal's primitive cell and folds its bands.", "HSE06 can hold up moments and open a false gap in a compound that is really a metal, as many with one d electron or a mixed valence are.", "That is with the moments along c, and is only an estimate, since a magnet's band edges may be other states in the two methods.", "The remaining notes are on the crystal's structure and ground state.", "r²SCAN+U+rVV10 can choose the wrong magnetic order, or give one to a crystal that really has none.", "A U can give moments to a compound with one d electron that really has none, as it does the metal SrVO₃, and VO₂, whose ions really pair.", "With a U, an order of the d orbitals can distort a crystal far more than it really does."], "structure": {"cell": {"a": 7.994, "b": 8.255, "c": 8.532, "alpha": 62.31, "beta": 62.85, "gamma": 63.31}, "sites": [["Rb", "2i", 0.2562, 0.2265, 0.2668], ["In", "1a", 0, 0, 0], ["Ti", "1h", 0.5, 0.5, 0.5], ["I", "2i", 0.1798, 0.3531, 0.6746], ["I", "2i", 0.2727, 0.7856, 0.6807], ["I", "2i", 0.3584, 0.7556, 0.1902]], "relaxed_in": "r²SCAN+U+rVV10 (U = 1.4 eV on Ti)", "starting_structure": "a calculated one from the Alexandria database"}, "values": {"band_gap_eV": 1.71, "gap_type": "direct", "least_direct_gap_eV": 1.71, "band_gap_with_spin_orbit_eV": 1.66, "sizes_of_the_largest_moments_within_atomic_spheres_μB": {"Ti": 0.94}}, "ground_state": {"method": "r²SCAN+U+rVV10", "program": "dft", "energy_above_hull_meV_per_atom": 43, "band_gap_eV": 1.08, "band_gap_with_spin_orbit_eV": 1.03, "magnetic_order": "antiferromagnetic"}, "notes_on_the_results": {"notes": ["The gap with spin–orbit coupling is HSE06's, less the 0.05 eV that the coupling takes from the gap in r²SCAN+U+rVV10 on this structure.", "The remaining notes are on the crystal's structure and ground state.", "The crystal's relaxation began in space group R-3 with 10 atoms in the primitive cell, and didn't keep that symmetry."]}, "run_times": {"this_property": ["HSE06 single point with band energies (20 atoms, 6 k-points, bands at 7 k-points, spin-polarised): 1.9 min on 32 vCPUs (Intel Xeon)."]}}